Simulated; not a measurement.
{"formula": "PrP5", "space_group": "P2_1/m", "property": "orbital make-up of the electronic states", "method": {"name": "r²SCAN, with Löwdin's projections of the states", "program": "our DFT code", "known_error": "In our tests on 61 crystals, our DFT code and VASP agreed within 0.05 eV on a centre and 1 point on a share nine times in ten, but another choice of orbitals often changes a share by 10 to 60% of itself, and typically moves a centre by 0.1 eV, or by 0.3 for an early metal's d and 0.7 for a metal's p."}, "notes": ["Our DFT code projects the states on free atoms' orbitals, made orthogonal by Löwdin's method, and our own script averages over energy, so counts and shares are approximate.", "A shell's centre is the mean energy of the middle 80% of its filled states, over all its element's atoms, and its marks are the means around their 10% and 90% points. Its count includes its share of the bonds, so a formally empty shell has one too.", "Energies are from the valence-band top, and states are counted down to −17 eV. A shell may have gaps between its marks, so its centre is a mean and needn't be a level. Weight in a distant band can pull a mark far out, and the centre too.", "The shares of the highest filled and the lowest empty state are means over any states that are degenerate with them. Those within 0.3 eV can differ, since a flatter band nearby can outweigh that state.", "The rest of the states lies in shells that aren't named, such as most elements' outer s, or in no orbital, as between the atoms. Most metals' empty p shells aren't projected on, so their neighbours' counts and shares take in part of that weight.", "The d shell of Pr is wide enough to take in part of the neighbours' states, so its weight in the filled states can be too high.", "The remaining notes are on the crystal's structure and ground state.", "Pr is calculated as trivalent, with its 4f electrons held in the core, so their moment and levels are left out. Its PAW file is pslibrary's, regenerated with an added f projector that was set by agreement with VASP."], "caution": "The crystal's structure or ground state is in some doubt; see the notes after the results.", "structure": {"cell": {"a": 5.089, "b": 9.616, "c": 5.498, "beta": 102.16}, "sites": [["Pr", "2e", 0.0092, 0.25, 0.3495], ["P", "2e", 0.2954, 0.25, 0.9026], ["P", "4f", 0.2964, 0.5305, 0.4009], ["P", "4f", 0.3862, 0.5897, 0.0489]], "relaxed_in": "r²SCAN", "starting_structure": "a calculated one from the Materials Project"}, "values": {"filled_shells": {"Pr 5d": {"electrons_per_atom": 1.9, "centre_eV": -2.91, "lower_mark_eV": -8.7, "upper_mark_eV": -0.9}, "P 3p": {"electrons_per_atom": 3.5, "centre_eV": -3.92, "lower_mark_eV": -9.6, "upper_mark_eV": -1.2}}, "shares_within_0.3_eV_of_the_valence_band_top_percent": {"P 3p": 85, "Pr 5d": 10, "the rest": 5}, "shares_within_0.3_eV_of_the_conduction_band_bottom_percent": {"P 3p": 51, "Pr 5d": 25, "the rest": 24}, "shares_of_the_highest_filled_state_percent": {"P 3p": 86, "Pr 5d": 9, "the rest": 5}, "shares_of_the_lowest_empty_state_percent": {"P 3p": 51, "Pr 5d": 24, "the rest": 26}}, "ground_state": {"method": "r²SCAN", "program": "our DFT code", "energy_above_hull_meV_per_atom": 0, "magnetic_order_without_4f_moments": "none"}, "notes_on_the_results": {"notes": ["The remaining notes are on the crystal's structure and ground state.", "In r²SCAN, a gap as narrow as this crystal's is often half the real one, or less."]}, "run_times": {"this_property": ["Our DFT code, r²SCAN single point with density of states (12 atoms, 108 k-points, 726-point k-mesh for the density of states): 23 s on 16 vCPUs (AMD EPYC)."]}}